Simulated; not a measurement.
{"formula": "C10H8CoN8O2", "space_group": "P-1", "property": "band gap and magnetic moments under pressure", "method": {"name": "r²SCAN+rVV10, from cells of slightly less and more volume with the shape and atoms relaxed, at 0 K", "program": "dft", "known_error": "In our tests of r²SCAN on nine mostly stiff crystals without moments, the gap's dE/d ln V was on average 1.0 eV from the measured one and its dE/dP 7 meV per GPa, though a soft crystal's error per GPa can be many times that, and those tests say nothing of a magnet's slopes."}, "notes": ["The remaining notes are on the crystal's structure and ground state.", "Without a U, the gap in r²SCAN+rVV10 of a compound with moments on an open d shell can be several times too narrow.", "r²SCAN+rVV10 can choose the wrong magnetic order, or give one to a crystal that really has none."], "caution": "Some of these results are doubtful; see the notes after them.", "structure": {"cell": {"a": 7.191, "b": 8.929, "c": 10.458, "alpha": 71.32, "beta": 72.94, "gamma": 69.03}, "sites": [["Co", "1a", 0, 0, 0], ["Co", "1g", 0, 0.5, 0.5], ["C", "2i", 0.0165, 0.3342, 0.8168], ["C", "2i", 0.0623, 0.9484, 0.7109], ["C", "2i", 0.1022, 0.7836, 0.5703], ["C", "2i", 0.1094, 0.3, 0.0162], ["C", "2i", 0.3898, 0.1629, 0.3595], ["C", "2i", 0.4058, 0.67, 0.8654], ["C", "2i", 0.482, 0.9295, 0.2476], ["C", "2i", 0.486, 0.0929, 0.2491], ["C", "2i", 0.4977, 0.4002, 0.2452], ["C", "2i", 0.4964, 0.4385, 0.7492], ["O", "2i", 0.3101, 0.371, 0.4676], ["O", "2i", 0.3132, 0.8861, 0.9691], ["N", "2i", 0.0003, 1.0079, 0.8054], ["N", "2i", 0.0122, 0.6006, 0.2942], ["N", "2i", 0.045, 0.2452, 0.9394], ["N", "2i", 0.076, 0.688, 0.5285], ["N", "2i", 0.1464, 0.8947, 0.6008], ["N", "2i", 0.166, 0.3392, 0.0908], ["N", "2i", 0.3961, 0.3123, 0.3587], ["N", "2i", 0.4089, 0.8213, 0.8635], ["H", "2i", 0.3056, 0.1009, 0.4525], ["H", "2i", 0.3204, 0.6084, 0.958], ["H", "2i", 0.3492, 0.6404, 0.2774], ["H", "2i", 0.368, 0.1596, 0.7476], ["H", "2i", 0.3735, 0.8862, 0.3366], ["H", "2i", 0.4202, 0.379, 0.8486], ["H", "2i", 0.417, 0.4555, 0.6684], ["H", "2i", 0.441, 0.9362, 0.1528]], "relaxed_in": "r²SCAN+rVV10", "starting_structure": "a measured one from the Crystallography Open Database"}, "values": {"gap_slope_with_pressure_meV_per_GPa": -20.3, "gap_slope_with_log_volume_eV": 0.35, "least_direct_gap_slope_with_log_volume_eV": 0.18, "log_moment_slope_with_log_volume": -0.02, "hydrostatic_bulk_modulus_GPa": 17.5}, "ground_state": {"method": "r²SCAN+rVV10", "program": "dft", "energy_above_hull_meV_per_atom": 370, "band_gap_eV": 1.39, "magnetic_order": "antiferromagnetic"}, "notes_on_the_results": {"notes": ["With 2% less and more volume (steps of 0.02 in ln V), and the shape and atoms relaxed, in the same magnetic order, the pressure changes by +0.38 and −0.32 GPa, which is a bulk modulus of 17.5 GPa. Each 1% of volume changes a by 0.81%, b by 0.16% and c by 0.12%, and the angles too.", "The r²SCAN+rVV10 gap changes by −8 meV when squeezed and by +6 meV when stretched, so dE/d ln V is 0.35 eV and dE/dP is −20.3 meV per GPa.", "The least direct gap changes by −5 meV when squeezed and by +2 meV when stretched, so its dE/d ln V is 0.18 eV and its dE/dP is −10.5 meV per GPa. The two sides differ, so that slope is rough.", "The integral of the spin density's size, which is 0.11 μB per atom, changes by +0.05% when squeezed and by −0.05% when stretched, so d ln m/d ln V is −0.02.", "A slope of under 1 eV in the volume is within the method's error, so even its sign is unsure.", "The remaining notes are on the crystal's structure and ground state.", "Its volume ends 6% smaller than in the measured structure from which it began."]}, "run_times": {"this_property": ["r²SCAN+rVV10 relaxation in a fixed cell, 9 runs (116 atoms, 40 k-points, spin-polarised): from 1.9 min (4 steps) to 5.9 min (8 steps) on 16 vCPUs, summing to 42 min.", "r²SCAN+rVV10 single point with band energies, 3 runs (116 atoms, 40 k-points, bands at 41 k-points, spin-polarised): 2.0 to 2.6 min each on 16 vCPUs (AMD EPYC), summing to 6.7 min.", "Together these used 13 vCPU-hours."]}}